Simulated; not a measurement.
{"formula": "Sr2Rh4PtB4", "space_group": "Fmmm", "property": "plasma frequency and Fermi velocity", "method": {"name": "r²SCAN", "program": "The DFT code and BoltzTraP2 26.3.1", "known_error": "In our tests on 28 metals, its plasma frequencies missed the measured ones by 13% in the median and were mostly too high, most of all in the magnets Fe and FeSn, at 1.7 and 2.6 times the measured."}, "notes": ["BoltzTraP2 interpolated the bands from 240 irreducible k-points. The sums over the Fermi surface are at 300 K, without spin–orbit coupling. The plasma frequency is Drude's, unscreened. All electrons are taken to have one mean free path λ, which isn't calculated. Correlations that make electrons heavier are left out."], "values": {"plasma_frequency_eV": 2.33, "rms_fermi_velocity_1e5_m_per_s": 5.69, "resistivity_times_mean_free_path_1e-16_ohm_m2": 54.1, "lowest_plasma_frequency_eV": 1.77, "highest_plasma_frequency_eV": 2.61, "resistivity_times_mean_free_path_along_best_axis_1e-16_ohm_m2": 43.5, "resistivity_times_mean_free_path_along_worst_axis_1e-16_ohm_m2": 95.0}, "structure": {"cell": {"a": 5.571, "b": 10.057, "c": 11.302}, "sites": [["Sr", "8i", 0, 0, 0.3553], ["Rh", "8e", 0.25, 0.25, 0], ["Rh", "8f", 0.25, 0.25, 0.25], ["Pt", "4a", 0, 0, 0], ["B", "16m", 0, 0.1668, 0.1289]], "relaxed_in": "r²SCAN", "starting_structure": "a calculated one, made by putting other elements into a structure from the Materials Project or the Crystallography Open Database and relaxing it with the learned potential PET-OMat"}, "ground_state": {"method": "r²SCAN", "program": "dft", "energy_above_hull_meV_per_atom": 0, "magnetic_order": "none"}, "notes_on_the_results": {"notes": ["The plasma frequency is 2.61 eV along a, 2.51 along b and 1.77 along c, with a root mean square of 2.33. On their own k-mesh, these sums have 0.092 states per eV and atom at the Fermi level.", "The resistivity times λ is 43.5 × 10⁻¹⁶ Ω m² along a, 45.6 along b and 95.0 along c, with a harmonic mean of 54.1."]}, "run_times": {"this_property": ["r²SCAN single point with band energies, 3 runs (11 atoms, 7×7×7 k-mesh): from 7 s (bands at 99 k-points) to 17 s (bands at 320 k-points) on 16 vCPUs (AMD EPYC), summing to 33 s.", "BoltzTraP2, band interpolation and Boltzmann transport, 2 runs (11 atoms, 5 bands): 6 s (240 irreducible k-points) and 7 s (99 irreducible k-points) on 4 vCPUs (AMD EPYC).", "Together these used 9.7 vCPU-minutes."]}}